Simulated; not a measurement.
{"property": "XPS core-level shifts at a defect", "host": "monoclinic ZrO₂", "formula": "ZrO2", "space_group": "P2_1/c", "defect": "Ga on a site of Zr next to Ga on a site of Zr", "symbol": "Ga_Zr–Ga_Zr(-2)", "charge": -2, "series": ["Core-level shifts of Ga in monoclinic ZrO₂", "Core-level shifts of the host's atoms around a guest on a site of Zr next to Ga on a site of Zr in monoclinic ZrO₂"], "method": "Every value is calculated by DFT, and not measured, in the plane-wave PAW program VASP 6.6.1. The cell has 144 sites, on a lattice from r²SCAN in our DFT code, with one mean-value k-point, a cutoff of 410 eV, a finer grid for the density than usual and the PAW files Ga_d_GW, O and Zr_sv. The start is the lowest state of this charge in an earlier search of many sites, shapes and spins, in r²SCAN and HSE06. Its relaxation is in the meta-GGA r²SCAN, as a closed shell. That state's bonds, charges and core levels are used to choose at most three atoms, within 5.5 Å of the defect. On that structure, r²SCAN, the screened hybrid HSE06 and the GGA PBEsol give each one's binding energy as the difference of two total energies (ΔSCF), without and with a whole core hole. Its electron leaves the cell, the valence electrons relax, and the atoms and the other core electrons are held. The hole has no spin, and there is no spin–orbit coupling. Such an energy holds a constant of the PAW file, so only its shift is given, from a reference in the same supercell. Our own code aligns each cell with the perfect one by its far atoms' core levels, and takes out the potential of a charged defect's images, as Kumagai and Oba's point charges (Phys. Rev. B 89, 195205) in the crystal's calculated static permittivity. Bader charges are from critic2, with the smooth valence density summed in the whole density's basins, so they can differ from all-electron ones. The warm-ups start from neutral atoms' density, which in a charged cell draws a harmless warning from VASP's mixer (BRMIX).", "definitions": "A positive shift is to a higher binding energy. It's that between two peaks of one sample, with one Fermi level, in the limit of few defects. A defect that moves the Fermi level also moves all the peaks together, which isn't counted. A charged defect's own potential is counted, with no screening by free carriers or by a nearby defect of the other sign. The initial-state part is from the Kohn–Sham core level in the ground state, and the screening part is the rest, which is negative where the electrons screen the hole better than at the reference. The final state is the one that an SCF with a closed shell reached, and there are no satellites, widths or intensities. Few atoms lie beside a dilute defect, so a shift doesn't show that its peak could be seen. A small v is a vacancy.", "lab_check": "This method missed its lab check, whose mark was a mean miss of 25%. On 36 shifts of a host's atom with one or two known bonds changed, r²SCAN's mean miss was 0.63 eV, or 56% of the measured shifts' mean size (59% in HSE06 and 52% in PBEsol). Of the 34 that were measured at 0.3 eV or more, it gave 33 the right sign and 1 almost no shift, but it gave the smaller shift of Si–H in silicon the wrong sign. All are lines of O, C, Si, Ge or As, so no metal's line was checked, and none was measured at a lone defect in a bulk crystal. They are of the same bond at a surface, at an interface or in a film, where its strain, screening and charge differ. Our shift was too large in 13 of the 14 where our defect was charged (mostly O–H), and too small in 15 of the 22 where it was neutral. On 6 shifts between two forms of a guest, mostly in heavily doped or implanted samples, r²SCAN's mean miss was 2.55 eV (89%), with every sign right. Most of that miss is from two shifts in SiO₂ between forms of opposite charge, which it made about 2.5 times too large.", "known_error": "In our tests in r²SCAN, a cell about twice as large moved 35 shifts at 16 charged defects by a mean 0.02 eV (1.5% of their mean size) and at most 0.08, and 12 shifts at 6 neutral ones by a mean 0.04 eV (6%) and at most 0.15, at a deep defect in silicon. A cutoff of 600 eV with harder PAW files for the light elements moved 20 shifts by a mean 0.01 eV (0.7%). Like atoms' core levels in the perfect cells differ by up to 0.04 eV, and mostly by under 0.01, so a shift of under 0.1 eV means little. Searching 61 defects again, with three times the random moves, found a lower state at 7 of their 183 stable charges (4%).", "lines": [{"line": "Ga 2p", "atom": "Ga1", "which": "the defect's own Ga", "neighbours_in_r²SCAN": "5 O at 1.92 to 2.06 Å", "Bader_charge_in_r²SCAN_e": 1.97, "against": "the line of Ga_Zr(-1) in the same crystal", "shift_eV": {"r²SCAN": -0.11, "HSE06": -0.12, "PBEsol": -0.1}, "agreement_between_methods": "The three methods don't settle the sign, as at least one is within 0.1 eV of zero. They span 0.02 eV, or 18% of their mean size.", "parts_in_r²SCAN_eV": {"initial_state": -0.11, "screening": 0.0}, "alignment_and_images_included_in_r²SCAN_eV": -0.22, "reference_sites_in_r²SCAN": [{"neighbours": "6 O at 1.93 to 2.25 Å", "Bader_charge_e": 1.99}]}, {"line": "Ga 2p", "atom": "Ga2", "which": "the defect's own Ga", "neighbours_in_r²SCAN": "6 O at 1.94 to 2.32 Å", "Bader_charge_in_r²SCAN_e": 1.99, "against": "the line of Ga_Zr(-1) in the same crystal", "shift_eV": {"r²SCAN": -0.3, "HSE06": -0.32, "PBEsol": -0.28}, "agreement_between_methods": "The three methods agree on the sign. They span 0.04 eV, or 13% of their mean size.", "parts_in_r²SCAN_eV": {"initial_state": -0.31, "screening": 0.01}, "alignment_and_images_included_in_r²SCAN_eV": -0.22, "reference_sites_in_r²SCAN": [{"neighbours": "6 O at 1.93 to 2.25 Å", "Bader_charge_e": 1.99}]}, {"line": "O 1s", "atom": "O7", "which": "the O whose bonds the defect changes most, or one of several such, which is on or near a site of its own, 2.0 Å from the nearest part of the defect", "neighbours_in_r²SCAN": "1 Ga at 1.96 Å and 2 Zr at 2.14 to 2.17 Å", "Bader_charge_in_r²SCAN_e": -1.3, "against": "the line of O on the same kind of site in the perfect crystal", "shift_eV": {"r²SCAN": -0.79, "HSE06": -0.87, "PBEsol": -0.77}, "shift_from_the_mean_line_of_all_its_sites_eV": {"r²SCAN": -0.57, "HSE06": -0.62, "PBEsol": -0.54}, "agreement_between_methods": "The three methods agree on the sign. They span 0.10 eV, or 12% of their mean size.", "parts_in_r²SCAN_eV": {"initial_state": -0.69, "screening": -0.1}, "alignment_and_images_included_in_r²SCAN_eV": -0.47, "reference_sites_in_r²SCAN": [{"is_this_atom's": true, "share": 0.5, "neighbours": "4 Zr at 2.15 to 2.27 Å", "Bader_charge_e": -1.36, "shift_from_the_mean_eV": 0.22}, {"share": 0.5, "neighbours": "3 Zr at 2.05 to 2.16 Å", "Bader_charge_e": -1.3, "shift_from_the_mean_eV": -0.22}]}], "structure_in_r²SCAN": {"shape": "One Ga lies on a 7-fold site of Zr, with 5 O at 1.92 to 2.06 Å. One Ga lies on a 7-fold site of Zr, with 6 O at 1.94 to 2.32 Å. Those two atoms are 4.05 Å apart.", "largest_force_eV_per_Å": 0.03, "triplet_above_the_closed_shell_at_this_structure_and_k_point_eV": 4.2, "nearest_and_most_shifted_atoms": {"columns": "atom, x, y and z (Å from the defect's middle), Bader charge (e), and initial-state shift (eV; Ga 2p, O 1s and Zr 3d) from its own site in the perfect crystal, or for one of the defect's own atoms from its reference", "rows": ["Ga1 -0.231 -1.495 1.349 +1.97 -0.11", "Ga2 0.231 1.495 -1.349 +1.99 -0.31", "O3 -1.791 -0.407 1.090 -1.29 -0.37", "O4 -1.355 0.407 -1.569 -1.30 -0.44", "O5 -1.191 -2.971 2.153 -1.31 -0.33", "O6 -0.744 2.961 -0.497 -1.31 -0.39", "O7 1.080 0.360 0.004 -1.30 -0.69", "O8 0.588 -0.214 2.668 -1.34 -0.39", "O9 -0.433 2.192 -3.140 -1.30 -0.42", "O10 -0.880 -2.196 -0.475 -1.30 -0.47", "O11 1.383 -2.485 0.527 -1.35 -0.42", "O12 1.848 2.582 -2.133 -1.36 -0.52", "O13 1.465 -0.086 -2.515 -1.33 -0.51", "O14 1.201 -2.745 3.226 -1.32 -0.79", "O15 1.667 2.805 0.627 -1.31 -0.97", "Zr16 -2.129 1.084 -3.446 +2.65 -0.38", "Zr17 -2.534 -1.057 -0.815 +2.65 -0.49", "Zr18 -0.044 3.660 1.398 +2.65 -0.52", "Zr19 2.114 1.100 1.759 +2.66 -0.53"]}, "references": {"Ga_Zr(-1)": "One Ga lies on a 7-fold site of Zr, with 6 O at 1.93 to 2.25 Å."}, "primitive_cell_Å": ["5.1534 0.0000 -0.0098", "0.0000 5.2249 0.0000", "-0.8617 0.0000 5.2606"], "supercell_matrix": [[-1, -2, -1], [1, -2, 1], [-2, 1, 1]], "nearest_image_Å": 12.5}, "run_times": ["r²SCAN relaxation in VASP, with core levels and a triplet's single point, 2 runs (144 atoms): 1,175 to 1,281 s each on 16 vCPUs (AMD EPYC).", "r²SCAN relaxation of the perfect cell in VASP, with core levels (144 atoms): 244 s on 16 vCPUs (Intel Xeon).", "r²SCAN single point in VASP, and its Bader charges in critic2, 3 runs (144 atoms): 414 to 526 s each on 16 vCPUs (AMD EPYC).", "r²SCAN single points without a core hole and with each, in VASP, from a semilocal warm-up, 3 runs (144 atoms): 432 to 1,255 s each on 16 vCPUs (AMD EPYC, Intel Xeon).", "HSE06 single point without a core hole, in VASP, from a semilocal warm-up, 3 runs (144 atoms): 681 to 1,805 s each on 16 vCPUs (AMD EPYC, Intel Xeon).", "HSE06 single point with a core hole, in VASP, from a semilocal warm-up, 6 runs (144 atoms): 877 to 2,093 s each on 16 vCPUs (AMD EPYC, Intel Xeon).", "PBEsol single points without a core hole and with each, in VASP, from a semilocal warm-up, 3 runs (144 atoms): 292 to 805 s each on 16 vCPUs (AMD EPYC).", "PBEsol single point without a core hole, in VASP, from a semilocal warm-up (144 atoms): 203 s on 16 vCPUs (AMD EPYC)."]}